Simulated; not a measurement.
{"formula": "MoO(SO4)", "space_group": "P-1", "property": "surface energy and band edges", "of": {"face": "(1 0 0)", "termination": "S, with O at 0.29 Å beneath it as cut"}, "method": {"name": "r²SCAN+U (U = 2.7 eV on Mo) on a slab", "program": "dft", "known_error": "Magnets with a gap are untested, and on ten faces of other crystals ionisation energies were on average 0.8 eV too low in r²SCAN and 0.4 eV off in HSE06, and up to 1.7 and 1.1 too low. No slab in those tests had a U."}, "notes": ["The slab was started in the crystal's magnetic order, and no other was tried at the face.", "The band edges are the crystal's own, and leave out the face's states in the gap.", "The moments are sizes, for each element's outermost atoms, however deep those lie. Each is within a sphere whose radius is about 0.4 of its atom's shortest bond, so a change in that bond at the face changes the value by that alone.", "The cut breaks 5.5 S–O (1.48 Å) bonds per nm², for the two new faces together.", "The slab is bare and stoichiometric. A learned potential (PET-OMat) chose its cut and starting positions, from which r²SCAN+U relaxed it, with its middle held. A reconstruction may have been missed.", "The remaining notes are on the crystal's structure and ground state.", "The gap in r²SCAN+U may be too narrow, but a U on Mo or W can also open a gap in a crystal that is really a metal.", "r²SCAN+U can choose the wrong magnetic order, or give one to a crystal that really has none."], "caution": "Some of these results are doubtful; see the notes after them.", "structure": {"cell": {"a": 5.181, "b": 5.268, "c": 7.367, "alpha": 110.07, "beta": 108.97, "gamma": 92.44}, "sites": [["Mo", "1a", 0, 0, 0], ["Mo", "1g", 0, 0.5, 0.5], ["S", "2i", 0.396, 0.1415, 0.7522], ["O", "2i", 0.0645, 0.2954, 0.236], ["O", "2i", 0.2946, 0.1865, 0.9258], ["O", "2i", 0.2767, 0.8687, 0.5865], ["O", "2i", 0.2987, 0.8258, 0.164], ["O", "2i", 0.3351, 0.3565, 0.6688]], "relaxed_in": "r²SCAN+U (U = 2.7 eV on Mo)", "starting_structure": "a calculated one from the Alexandria database", "slab": {"atoms": 140, "thickness_A": 24.1, "surface_cell": {"a": 7.44, "b": 10.42, "gamma": 70.0}}}, "values": {"surface_energy_J_per_m2": 0.52, "ionisation_energy_eV": 5.97, "electron_affinity_eV": 4.39, "gap_at_face_eV": 0.98, "empty_surface_states_below_conduction_bottom_eV": 0.59, "tensile_surface_stress_averaged_over_directions_N_per_m": 1.8, "outer_atoms_move_out_from_slab_middle_A": {"S": 0.03}, "moment_within_spheres_of_topmost_atoms_μB": {"Mo": 0.49}, "their_moment_within_spheres_in_the_crystal_μB": {"Mo": {"least": 0.69, "greatest": 1.56}}}, "ground_state": {"method": "r²SCAN+U", "program": "dft", "energy_above_hull_meV_per_atom": 0, "magnetic_order": "antiferromagnetic"}, "notes_on_the_results": {"notes": ["A calculation of the band edges in HSE06 failed.", "In the slab's middle, the orbitals that have a U started from the crystal's own filling. Near its faces they went on from a thinner slab's, which had started from that too. The free atoms were slightly shaken. Some or all of the outer Mo ions ended in another filling than the crystal's. The outer ions' other fillings weren't searched, and one may lie lower."]}, "run_times": {"this_property": ["The learned potential PET-OMat, first guess at the structure, which DFT may not use (28 atoms): 13 s on 4 vCPUs (AMD EPYC).", "The learned potential PET-OMat, screening and relaxations of candidate slabs, 4 runs: from 3.9 min (at most 96 atoms, 1 face) to 11 min (at most 96 atoms, 8 faces) on 16 vCPUs, summing to 27 min.", "r²SCAN+U relaxation in a fixed cell, 9 runs (spin-polarised): from 37 s (28 atoms, 30 k-points, 7 steps) to 9.4 min (140 atoms, 6 k-points, cell with vacuum, 14 steps) on 16 vCPUs (AMD EPYC), summing to 33 min.", "r²SCAN+U single point, 11 runs (spin-polarised): from 7 s (28 atoms, 36 k-points) to 3.2 min (140 atoms, 6 k-points, cell with vacuum) on 16 vCPUs (AMD EPYC), summing to 13 min.", "r²SCAN+U single point with band energies, 4 runs (spin-polarised): from 10 s (28 atoms, 3×3×3 k-mesh, bands at 1 k-point) to 6.3 min (140 atoms, 6 k-points, bands at 17 k-points, cell with vacuum) on 16 vCPUs (AMD EPYC), summing to 18 min.", "HSE06 single point with band energies, 2 runs (28 atoms, 3×3×3 k-mesh, bands at 3 k-points, spin-polarised): 31 to 61 s each on 16 vCPUs (AMD EPYC).", "PBEsol+U single point, 2 runs (28 atoms, 8 k-points, spin-polarised): 6 to 12 s each on 4 vCPUs.", "PBEsol+U search for the lowest filling of the orbitals (28 atoms, 8 k-points, spin-polarised, light settings): 18 s on 4 vCPUs (AMD EPYC).", "HSE06 single point, with its SCF unconverged, 4 runs (84 atoms, 4 k-points, spin-polarised, cell with vacuum): 9.2 to 19 min each on 32 vCPUs (AMD EPYC), summing to 56 min.", "Together these used 55 vCPU-hours.", "These runs were for 3 cuts of its faces together."]}}